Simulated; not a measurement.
{"formula": "Ni2MnSb", "space_group": "Fm-3m", "property": "optical response and colour of a metal", "method": {"name": "r²SCAN", "program": "dft", "known_error": "In our tests on 21 metals, its reflectance near 633 nm missed the measured one by 4 percentage points in the median, but by 19 to 28 in copper, TiN and AuAl₂, and in an earlier test by 38 in VN."}, "notes": ["The spectrum is that of independent particles, without local fields or spin–orbit coupling. The free electrons' damping isn't calculated, but taken as 0.1 eV. The transitions between bands are smeared by 0.1 eV, and their lifetimes, which would smooth peaks and dips, are left out.", "A reflectance is a flat surface's at normal incidence, and the colour is that of its mirror reflection in daylight. They and ε are means over polarisations. The film is free-standing and has that mean ε, and the sunlight is AM1.5G. The sphere is far smaller than the wavelength, and a value for a range is a mean over photon energy. The dip is the lowest clear local minimum from 390 to 750 nm, and its place is only rough.", "These are the figures of the magnetic order that is given, and can change much with that order. The plasma energy and colour can be far off if the moments are false.", "The lowest plasmon is taken as the first energy at which ε₁ rises through zero with an ε₂ under 2, or under 5 if that zero is sharp. The strongest peak of energy loss can lie far higher. Over 8 eV ε₁ often grazes zero, so the plasmon can be many eV wide, and another zero could have counted. Its energy hasn't been tested against measurement.", "The remaining notes are on the crystal's structure and ground state.", "r²SCAN can give a metal moments that are too large, or that the real one lacks, and can choose the wrong order."], "values": {"unscreened_plasma_energy_of_free_electrons_eV": 5.25, "lowest_plasmon_eV": 19.08, "interband_onset_eV": null, "reflectance_percent": {"450 nm": 48, "550 nm": 43, "633 nm": 39, "650 nm": 40}, "permittivity_at_633_nm": {"ε1": 5.5, "ε2": 11}, "dip_in_reflectance": {"wavelength_nm": 620, "reflectance_percent": 38}, "interband_ε2": {"0.5 eV": 24, "0.75 eV": 11, "1 eV": 11, "1.25 eV": 13, "1.5 eV": 13, "2 eV": 11, "3 eV": 14, "5 eV": 7.8}, "colour_CIELAB": {"L*": 71, "a*": -3, "b*": -5, "C*": 6}, "sunlight_absorbed_by_an_opaque_piece_percent": 48, "daylight_through_a_10_nm_film_percent": 30, "absorption_of_a_small_sphere_in_water_um2_per_um3": {"400 to 700 nm": 13, "700 to 1350 nm": 9.2}, "mean_interband_ε2_from_800_to_2500_nm": 13}, "structure": {"cell": {"a": 6.029}, "sites": [["Ni", "8c", 0.25, 0.25, 0.25], ["Mn", "4a", 0, 0, 0], ["Sb", "4b", 0.5, 0.5, 0.5]], "relaxed_in": "r²SCAN", "starting_structure": "a measured one from the Crystallography Open Database"}, "ground_state": {"method": "r²SCAN", "program": "dft", "energy_above_hull_meV_per_atom": 109, "magnetic_order": "ferromagnetic"}, "notes_on_the_results": {"notes": ["The mean ε₁ first rises through zero at 1.38 eV, but with an ε₂ of 14 that is too damped to count as a plasmon. The lowest zero that is sharp, or has little loss, is the plasmon at 19.08 eV.", "Up to 8 eV, the mean ε₂ of the transitions between bands has local peaks of 17 at 2.6 eV and 9.8 at 7.4 eV. It is already over 1 at 0.3 eV, the lowest energy that is looked at, so no onset is given. A clear window, in which it stays under 1 just above the plasmon, is looked for only where the plasmon lies under 5 eV.", "Between 0.5 and 5 eV, a small sphere of it in water absorbs with its most prominent peak at 1.88 eV, where its cross-section for each volume is 12 μm² per μm³ and ε is 4.2 + 12i. By 5 eV that cross-section has risen further, to 51. The sphere's plasmon needs ε₁ near −3.5 and a small ε₂."]}, "run_times": {"this_property": ["r²SCAN single point with independent-particle optics (4 atoms, 16×16×16 k-mesh, 33 empty bands, spin-polarised): 2.9 min on 4 vCPUs (AMD EPYC)."]}}